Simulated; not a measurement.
{"formula": "LaIr3", "space_group": "R-3m", "property": "relaxed structure and ground state", "method": {"name": "PBE0", "program": "dft", "in_general": "The crystal is relaxed with density functional theory in a plane-wave PAW code, using PBE0, a hybrid functional with a quarter of exact exchange, with spin. DFT starts from a learned potential's guess (PET-MAD or PET-OMat) where that lies near the starting structure, and from the starting structure too where the guess goes far. A few collinear magnetic orders are tried wherever a moment survives, and the relaxation keeps the starting symmetry unless such an order lowers it. All this is at 0 K, for perfectly ordered crystals, without zero-point energy, spin–orbit coupling, a Hubbard U or long-range dispersion forces. Here r²SCAN relaxes each crystal first and searches its magnetic orders. PBE0 then relaxes it again on a coarser k-mesh, and its energy is corrected to the usual mesh by the change that r²SCAN shows between the two. In HSE06, where we tested it, that leaves an error of about 2 meV per atom in an insulator, and up to 20 in a metal. Where both functionals give a crystal no moments and a gap of over 0.15 eV, and r²SCAN shows that the coarser mesh displaces its structure, that is corrected in the same way."}, "notes": ["PBE0 began from r²SCAN's result, and ran on a coarser k-mesh. Its energy is corrected to the usual mesh by the change that r²SCAN shows between the two, which in a metal leaves it uncertain by 5 to 20 meV per atom."], "caution": "Some of these results are doubtful; see the notes after them.", "structure": {"cell": {"a": 5.361, "c": 26.509}, "sites": [["La", "3a", 0, 0, 0], ["La", "6c", 0, 0, 0.139], ["Ir", "3b", 0, 0, 0.5], ["Ir", "6c", 0, 0, 0.3315], ["Ir", "18h", 0.1642, 0.8358, 0.4133]], "relaxed_in": "PBE0", "starting_structure": "a calculated one from the Materials Project", "before_relaxation": {"space_group": "R-3m", "cell": {"a": 5.393, "c": 26.583}, "sites": [["La", "3a", 0, 0, 0], ["La", "6c", 0, 0, 0.1396], ["Ir", "3b", 0, 0, 0.5], ["Ir", "6c", 0, 0, 0.3313], ["Ir", "18h", 0.1641, 0.8359, 0.4134]]}}, "values": {"volume_Å3_per_atom": 18.33, "density_g_per_cm3": 16.21, "formation_energy_eV_per_atom": -0.604, "band_gap_eV": 0.0, "magnetic_order": "none"}, "notes_on_the_results": {"notes": ["Relaxed LaIr₃: space group R-3m, 12 atoms in the primitive cell, 18.33 Å³ per atom, 16.21 g/cm³", "Neighbours: La1 has 18 Ir (6 at 3.10 and 12 at 3.42 Å) and 2 La at 3.69 Å. La2 has 12 Ir (6 at 3.10, 3 at 3.18 and 3 at 3.41 Å) and 4 La (3 at 3.42 and 1 at 3.69 Å). Ir1 has 6 Ir at 2.76 Å and 6 La at 3.18 Å [icosahedron]. Ir2 has 9 Ir (3 at 2.60, 3 at 2.65 and 3 at 3.10 Å) and 3 La at 3.10 Å. Ir3 has 7 Ir at 2.60 to 2.76 Å and 5 La (2 at 3.10, 1 at 3.41 and 2 at 3.42 Å) [icosahedron].", "Formation energy: −0.604 eV per atom, from double hcp La (space group P6_3/mmc) and fcc Ir (space group Fm-3m).", "Magnetism: undecided, since a faint moment is favoured on some k-meshes, but vanishes or nearly does on others. The results here are for the state without moments. r²SCAN gives no moments. A start with parallel high spins in PBE0 ends with a net moment of 0.07 μB per formula unit, on 64 k-points. So faint a moment can come from the mesh, and it was tested on two finer ones. On 108 points it shrinks to 0.03 μB, which is too small for us to count, and lowers the energy by 0.33 meV per atom. Held at its first size there, it lowers the energy by 0.21 meV per atom. On 196 points it shrinks to 0.02 μB, which is too small for us to count, and lowers the energy by 0.09 meV per atom. Held at its first size there, it raises the energy by 0.14 meV per atom. The DFT code warns that on 108 points the held run is probably on a saddle, so a held moment may lie lower there than is given.", "r²SCAN had relaxed the crystal to 18.54 Å³ per atom.", "Band gap (PBE0): none, so it is a metal."], "on_the_method": {"caveats": ["The DFT code warns that on 108 points the held run is probably on a saddle, so a held moment may lie lower there than is given."]}}, "run_times": {"this_calculation": ["r²SCAN single point, 16 runs (12 atoms): from 6 s (64 k-points) to 1.9 min (196 k-points, spin-polarised, light settings) on 4 vCPUs, summing to 8.3 min.", "r²SCAN single point, 2 runs (12 atoms, 500 k-points, spin-polarised): 14 to 17 s each on 16 vCPUs (Intel Xeon).", "r²SCAN relaxation (12 atoms, 196 k-points, 5 steps): 16 s on 4 vCPUs (Intel Xeon 6975P-C).", "PBE0 single point, 4 runs (12 atoms): from 3.2 min (64 k-points) to 8.4 min (64 k-points, spin-polarised) on 16 vCPUs, summing to 19 min.", "PBE0 single point, 7 runs (12 atoms): from 8.7 min (196 k-points) to 20 min (196 k-points, spin-polarised) on 32 vCPUs (Intel Xeon), summing to 93 min.", "PBE0 relaxation, 2 runs (12 atoms, 64 k-points, 5 steps): 4.2 min and 16 min (spin-polarised) on 16 vCPUs (AMD EPYC).", "Together these used 61 vCPU-hours."]}}